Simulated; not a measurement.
{"formula": "Sr3CaF8", "space_group": "I4/mmm", "property": "effective masses", "method": {"name": "r²SCAN without spin–orbit coupling or phonons, as the bare bands' conductivity masses, averaged over each edge's carriers at 300 K", "program": "The DFT code and BoltzTraP2 26.3.1", "known_error": "We have no test on bands as narrow as its holes', whose masses depend strongly on the functional, and whose real carriers often hop as small polarons, while in our tests the electrons' masses of 12 semiconductors were 8% off HSE06's."}, "notes": ["A carrier's mass is the harmonic mean over directions.", "The distance to the next band is the least at one k-point, among the states within 0.1 eV of the edge.", "Coordinates of k are in the reciprocal axes of the conventional cell.", "The remaining notes are on the crystal's structure and ground state.", "The gap of a halide in r²SCAN is typically 25 to 35% too narrow, by our tests."], "structure": {"cell": {"a": 5.707, "c": 11.401}, "sites": [["Sr", "2a", 0, 0, 0], ["Sr", "4d", 0, 0.5, 0.25], ["Ca", "2b", 0, 0, 0.5], ["F", "16m", 0.243, 0.243, 0.3781]], "relaxed_in": "r²SCAN", "starting_structure": "a calculated one from the Alexandria database"}, "values": {"electron_mass_mₑ": 0.56, "electron_density_of_states_mass_mₑ": 0.55, "effective_density_of_conduction_states_at_300_K_per_cm3": 1e+19, "conduction_bottom_at": "Γ", "distance_to_the_next_conduction_band_eV": 1.06, "hole_mass_mₑ": 3.4, "hole_masses_by_direction_mₑ": {"in the ab plane": 3.4, "along c": 3.4}, "hole_density_of_states_mass_mₑ": 7.9, "effective_density_of_valence_states_at_300_K_per_cm3": 5.6e+20, "valence_top_at": "zone-boundary point k = (0, 0, 1)", "distance_to_the_next_valence_band_eV": 0.0}, "ground_state": {"method": "r²SCAN", "program": "dft", "energy_above_hull_meV_per_atom": 10, "magnetic_order": "none"}, "run_times": {"this_property": ["r²SCAN single point with band energies, 2 runs (12 atoms, 75 k-points): 6 s (bands at 7 k-points) and 10 s (bands at 38 k-points) on 4 vCPUs (AMD EPYC).", "r²SCAN single point with band energies, 4 runs (12 atoms, 75 k-points): from 7 s to 17 s (both of those: bands at 320 k-points) on 16 vCPUs (AMD EPYC), summing to 52 s.", "BoltzTraP2, band interpolation and Boltzmann transport (12 atoms, 13 bands, 467 irreducible k-points): 14 s on 4 vCPUs (AMD EPYC).", "Together these used 16 vCPU-minutes."]}}